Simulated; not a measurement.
{"material": "amorphous Sn₅₈In₂₄Mg₁₈ oxide", "nominal_atomic_percent": {"In": 8.89, "Mg": 6.67, "O": 62.96, "Sn": 21.48}, "how_its_cells_were_made": "The learned potential PET-MAD-S 1.6 cooled 6 melts of about 99 atoms (starting temperature 3400 to 3800 K) at 75 to 250 K/ps, with its pressure corrected to DFT's, to 45% of their starting temperature, and then to 300 K in a few ps. VASP, in r²SCAN+rVV10 without spin, then relaxed each glass's atoms and volume at 0 K. Springs kept the hot anions from pairing. So fast a quench leaves more disorder than a real glass has, and the composition may really crystallise or unmix.", "cell": "Number 4 of 6. One cell's values scatter about the glass's.", "atoms_in_the_cell": {"In": 10, "Mg": 6, "O": 63, "Sn": 21}, "structure": {"method": "A learned potential's quench, last relaxed in r²SCAN+rVV10 by our DFT code.", "cubic_cell_side_angstrom": 10.758, "positions_angstrom": {"In": [[6.97, 4.15, 0.29], [10.46, 0.07, 10.49], [8.07, 10.04, 2.7], [10.23, 8.03, 1.68], [5.36, 9.84, 0.17], [6.51, 4.86, 7.77], [1.12, 2.22, 2.12], [10.3, 4.97, 0.32], [4.71, 8.68, 3.67], [1.06, 10.44, 7.47]], "Mg": [[3.91, 3.02, 7.18], [3.77, 3.96, 2.22], [6.24, 2.88, 5.01], [1.64, 7.4, 6.31], [9.53, 8.65, 5.05], [3.47, 1.53, 4.58]], "O": [[10.17, 3.13, 1.41], [7.6, 2.46, 1.52], [8.48, 4.67, 7.2], [10.44, 3.78, 9.22], [5.91, 6.96, 4.33], [4.11, 1.15, 8.47], [8.35, 9.89, 6.4], [3.41, 10.52, 0.0], [3.31, 7.7, 5.04], [5.56, 1.3, 0.19], [7.62, 8.08, 8.22], [10.22, 9.4, 8.7], [7.64, 3.04, 9.36], [4.98, 1.59, 5.89], [8.38, 7.21, 5.73], [5.23, 7.91, 10.08], [0.09, 6.54, 7.51], [0.6, 6.49, 4.89], [0.98, 8.66, 0.17], [7.24, 1.21, 3.92], [6.47, 0.21, 8.08], [1.2, 8.7, 2.91], [3.34, 10.3, 3.32], [1.42, 1.15, 4.01], [2.04, 8.35, 8.2], [5.18, 3.53, 8.65], [5.29, 4.26, 6.07], [9.11, 0.96, 9.07], [2.6, 2.79, 5.81], [6.03, 10.21, 2.21], [9.13, 5.25, 4.05], [3.97, 8.29, 1.66], [1.23, 0.75, 9.21], [10.52, 1.32, 6.57], [3.67, 5.95, 9.7], [0.14, 6.12, 1.98], [2.76, 10.61, 6.1], [1.12, 3.8, 3.51], [2.73, 2.73, 0.87], [1.1, 0.4, 1.25], [2.83, 5.91, 7.1], [6.51, 7.07, 1.44], [1.05, 5.89, 9.9], [5.79, 9.54, 5.32], [9.4, 7.16, 10.48], [2.8, 5.71, 1.67], [9.4, 9.88, 1.2], [7.84, 2.18, 6.59], [6.91, 4.19, 3.56], [8.58, 7.98, 3.14], [7.39, 9.55, 10.34], [2.47, 3.23, 8.62], [5.47, 6.64, 7.08], [9.66, 2.47, 4.33], [3.38, 5.02, 4.0], [4.57, 2.38, 3.18], [0.17, 4.09, 6.57], [0.56, 9.11, 5.85], [9.59, 10.37, 4.09], [8.41, 5.12, 1.49], [6.96, 5.69, 9.64], [4.84, 8.95, 7.71], [5.2, 4.63, 1.13]], "Sn": [[8.23, 10.01, 8.45], [1.31, 4.76, 8.24], [6.02, 1.52, 2.23], [0.34, 7.65, 9.26], [8.77, 3.55, 2.88], [4.43, 6.46, 0.72], [9.19, 2.81, 8.01], [1.6, 5.77, 3.29], [0.76, 2.7, 5.24], [8.76, 0.91, 5.36], [2.35, 9.56, 1.41], [6.72, 8.12, 6.41], [3.88, 7.38, 8.42], [1.66, 9.95, 4.42], [4.72, 10.67, 6.83], [9.71, 5.67, 5.95], [7.36, 7.5, 10.25], [6.05, 1.84, 9.08], [4.31, 5.9, 5.45], [2.81, 1.68, 9.95], [7.46, 6.21, 3.13]]}}, "density": {"method": "The volume that VASP's r²SCAN+rVV10 gave after the learned potential's quench.", "known_error": "It was 4% from the measured density (root mean square) in 45 oxide glasses and dense films.", "g_per_cm3": 6.39}, "thermal_conductivity": {"method": "Calculated by the harmonic theory of Allen and Feldman, in r²SCAN+rVV10 without spin, by our plane-wave PAW DFT code. That relaxed the cell's atoms again at its volume, to 0.003 eV/Å, and found its force constants by perturbation theory, at 500 eV and Γ. They were interpolated to 4×4×4 wavevectors, with the long-ranged forces of the Born charges. A mode's diffusivity sums its couplings to the others by the heat flux, and we gave that sum's delta function a Gaussian's standard deviation of 1.1 meV, which is four spacings of the lower half of the modes. The modes have Bose–Einstein statistics, and the structure is frozen at every temperature. Anharmonicity, the long free paths of sound waves, any electrons' heat and a film's interfaces are left out.", "known_error": "It usually reads low, and it failed its check on films. For about 55 bulk oxide glasses at room temperature, it gave a median 0.8 of the measured value, and 0.65 to 1.1 for eight in ten. About a quarter of those were measured as diffusivities, which we multiplied by our own heat capacities. For 19 oxide and nitride films the median was 0.8 too, but that range was 0.5 to 1.6, and it predicted the changes between one laboratory's films no better than assuming none. In–Zn and In–Ga–Zn oxides read 0.45 to 0.75, and no oxide of Hf or Zr could be checked. Other temperatures are nearly unchecked, and the cold values can be much lower still, as Si₃N₄'s was at 100 K.", "at_300_k_w_per_m_k": 0.858, "along_x_y_and_z_at_300_k_w_per_m_k": [0.831, 0.854, 0.89], "by_temperature_w_per_m_k": {"100 K": 0.463, "150 K": 0.62, "200 K": 0.73, "250 K": 0.805, "300 K": 0.858, "400 K": 0.923, "500 K": 0.958, "600 K": 0.979}}, "dielectric_response": {"method": "Perturbation theory in r²SCAN+rVV10 by our DFT code, on a shifted 2×2×2 mesh, with the ions' part from the harmonic modes at Γ. One soft mode can dominate that part in a cell.", "known_error": "These weren't themselves checked against measurements. In 356 oxide cells both constants were a median 2% above those of a method in VASP, whose static constant erred by about 25% against measured oxides. That one was 1.6 to 1.8 times too high for five of nine films with much La or Zr, and only 0.4 to 0.6 of the four highest measured constants, those of Nb₂O₅, SrTa₂O₆, LaLuO₃ and a bismuth borate.", "electronic_dielectric_constant": 4.25, "static_dielectric_constant": 19.9, "mean_born_charges_e": {"In": 3.27, "Mg": 2.16, "O": -2.09, "Sn": 4.09}}, "notes_on_the_results": {"remarks": ["1 of the 6 melts showed Bragg peaks at first, and ended amorphous only when cooled again, faster."]}, "run_times": ["r²SCAN+rVV10 relaxation, perturbation theory with a field and Allen–Feldman sums in our DFT code (100 atoms): 684 s on 16 vCPUs (AMD EPYC)."]}